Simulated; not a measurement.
{"property": "XPS core-level shifts at a defect", "host": "zinc-blende CdTe", "formula": "CdTe", "space_group": "F-43m", "defect": "Ge on a site of Cd", "symbol": "Ge_Cd(0)", "charge": 0, "series": ["Core-level shifts of the host's atoms around a guest on a site of Cd in zinc-blende CdTe"], "method": "Every value is calculated by DFT, and not measured, in the plane-wave PAW program VASP 6.6.1. The cell has 216 sites, on a lattice from r²SCAN in our DFT code, with one mean-value k-point, a cutoff of 410 eV, a finer grid for the density than usual and the PAW files Cd, Ge_d_GW and Te_GW. The start is the lowest state of this charge in an earlier search of many sites, shapes and spins, in r²SCAN and HSE06. Its relaxation is in the meta-GGA r²SCAN, as a closed shell. That state's bonds, charges and core levels are used to choose at most three atoms, within 5.5 Å of the defect. On that structure, r²SCAN, the screened hybrid HSE06 and the GGA PBEsol give each one's binding energy as the difference of two total energies (ΔSCF), without and with a whole core hole. Its electron leaves the cell, the valence electrons relax, and the atoms and the other core electrons are held. The hole has no spin, and there is no spin–orbit coupling. Such an energy holds a constant of the PAW file, so only its shift is given, from a reference in the same supercell. Our own code aligns each cell with the perfect one by its far atoms' core levels, and takes out the potential of a charged defect's images, as Kumagai and Oba's point charges (Phys. Rev. B 89, 195205) in the crystal's calculated static permittivity. Bader charges are from critic2, with the smooth valence density summed in the whole density's basins, so they can differ from all-electron ones. The warm-ups start from neutral atoms' density, which in a charged cell draws a harmless warning from VASP's mixer (BRMIX).", "definitions": "A positive shift is to a higher binding energy. It's that between two peaks of one sample, with one Fermi level, in the limit of few defects. A defect that moves the Fermi level also moves all the peaks together, which isn't counted. A charged defect's own potential is counted, with no screening by free carriers or by a nearby defect of the other sign. The initial-state part is from the Kohn–Sham core level in the ground state, and the screening part is the rest, which is negative where the electrons screen the hole better than at the reference. The final state is the one that an SCF with a closed shell reached, and there are no satellites, widths or intensities. Few atoms lie beside a dilute defect, so a shift doesn't show that its peak could be seen. A small v is a vacancy.", "lab_check": "This method missed its lab check, whose mark was a mean miss of 25%. On 36 shifts of a host's atom with one or two known bonds changed, r²SCAN's mean miss was 0.63 eV, or 56% of the measured shifts' mean size (59% in HSE06 and 52% in PBEsol). Of the 34 that were measured at 0.3 eV or more, it gave 33 the right sign and 1 almost no shift, but it gave the smaller shift of Si–H in silicon the wrong sign. All are lines of O, C, Si, Ge or As, so no metal's line was checked, and none was measured at a lone defect in a bulk crystal. They are of the same bond at a surface, at an interface or in a film, where its strain, screening and charge differ. Our shift was too large in 13 of the 14 where our defect was charged (mostly O–H), and too small in 15 of the 22 where it was neutral. On 6 shifts between two forms of a guest, mostly in heavily doped or implanted samples, r²SCAN's mean miss was 2.55 eV (89%), with every sign right. Most of that miss is from two shifts in SiO₂ between forms of opposite charge, which it made about 2.5 times too large.", "known_error": "In our tests in r²SCAN, a cell about twice as large moved 35 shifts at 16 charged defects by a mean 0.02 eV (1.5% of their mean size) and at most 0.08, and 12 shifts at 6 neutral ones by a mean 0.04 eV (6%) and at most 0.15, at a deep defect in silicon. A cutoff of 600 eV with harder PAW files for the light elements moved 20 shifts by a mean 0.01 eV (0.7%). Like atoms' core levels in the perfect cells differ by up to 0.04 eV, and mostly by under 0.01, so a shift of under 0.1 eV means little. Searching 47 defects again, with three times the random moves, found a state that was over 0.1 eV lower at 5 of their 154 stable charges (3%), all in oxides.", "notes": ["Ge's own line isn't given, as this defect is the reference for Ge's other forms in this crystal."], "lines": [{"line": "Te 3d", "atom": "Te2", "which": "the Te whose bonds the defect changes most, or one of several such, which is on or near a site of its own, 2.9 Å from the nearest part of the defect", "neighbours_in_r²SCAN": "3 Cd at 2.84 Å and 1 Ge at 2.89 Å", "Bader_charge_in_r²SCAN_e": -0.58, "against": "the line of Te in the perfect crystal", "shift_eV": {"r²SCAN": -0.11, "HSE06": -0.13, "PBEsol": -0.09}, "agreement_between_methods": "The three methods don't settle the sign, as at least one is within 0.1 eV of zero. They span 0.04 eV, or 36% of their mean size.", "parts_in_r²SCAN_eV": {"initial_state": 0.04, "screening": -0.15}, "alignment_and_images_included_in_r²SCAN_eV": 0.0, "reference_sites_in_r²SCAN": [{"neighbours": "4 Cd at 2.84 Å", "Bader_charge_e": -0.6}]}, {"line": "Cd 3d", "atom": "Cd12", "which": "of the Cd at and around the defect, the one with the largest initial-state shift, which is on or near a site of its own, 4.7 Å from the nearest part of the defect", "neighbours_in_r²SCAN": "4 Te at 2.84 Å", "Bader_charge_in_r²SCAN_e": 0.6, "against": "the line of Cd in the perfect crystal", "shift_eV": {"r²SCAN": 0.0, "HSE06": 0.0, "PBEsol": 0.01}, "agreement_between_methods": "The three methods agree that it's within 0.1 eV of zero. They span 0.01 eV.", "parts_in_r²SCAN_eV": {"initial_state": 0.02, "screening": -0.02}, "alignment_and_images_included_in_r²SCAN_eV": 0.0, "reference_sites_in_r²SCAN": [{"neighbours": "4 Te at 2.84 Å", "Bader_charge_e": 0.6}]}], "structure_in_r²SCAN": {"shape": "One Ge lies on a 4-fold site of Cd, with 4 Te at 2.89 to 2.90 Å.", "largest_force_eV_per_Å": 0.02, "triplet_above_the_closed_shell_at_this_structure_and_k_point_eV": 1.24, "nearest_and_most_shifted_atoms": {"columns": "atom, x, y and z (Å from the defect's middle), Bader charge (e), and initial-state shift (eV; Cd 3d and Te 3d) from its own site in the perfect crystal, or for one of the defect's own atoms from its reference", "rows": ["Ge1 0.000 0.000 0.000 +0.51 –", "Te2 -1.670 1.668 -1.662 -0.58 +0.04", "Te3 -1.704 -1.658 1.663 -0.58 +0.00", "Te4 1.659 1.701 1.667 -0.58 +0.00", "Te5 1.664 -1.664 -1.702 -0.58 +0.00", "Cd6 -0.023 -3.275 3.280 +0.60 +0.01", "Cd7 3.279 -3.279 -0.016 +0.60 +0.01", "Cd8 3.277 0.019 3.283 +0.60 +0.01", "Cd9 -0.008 3.299 -3.295 +0.60 +0.02", "Cd10 -3.301 0.006 -3.295 +0.60 +0.02", "Cd11 3.288 3.313 -0.008 +0.60 +0.01", "Cd12 -3.301 3.300 0.000 +0.60 +0.02", "Cd13 -0.013 -3.292 -3.311 +0.60 +0.01", "Cd14 3.292 0.012 -3.312 +0.60 +0.01", "Cd15 -3.317 -3.290 -0.009 +0.60 +0.01", "Cd16 -0.014 3.315 3.296 +0.60 +0.01", "Te17 4.906 1.650 -1.646 -0.60 +0.01", "Te18 -1.652 -4.906 -1.646 -0.60 +0.01", "Te19 -1.652 1.651 4.912 -0.60 +0.01", "Te20 -4.934 1.650 1.634 -0.60 +0.01"]}, "primitive_cell_Å": ["3.2787 -3.2787 0.0000", "-3.2787 0.0000 -3.2787", "3.2787 3.2787 0.0000"], "supercell_matrix": [[-3, -6, -3], [-3, 0, 3], [-3, 0, -3]], "nearest_image_Å": 19.7}, "run_times": ["r²SCAN relaxation in VASP, with core levels and a triplet's single point (216 atoms): 2,929 s on 16 vCPUs (AMD EPYC).", "r²SCAN relaxation of the perfect cell in VASP, with core levels (216 atoms): 2,088 s on 16 vCPUs (Intel Xeon).", "r²SCAN single point in VASP, and its Bader charges in critic2, 2 runs (216 atoms): 2,165 to 2,239 s each on 16 vCPUs (AMD EPYC, Intel Xeon).", "r²SCAN single points without a core hole and with each, in VASP, from a semilocal warm-up, 3 runs (216 atoms): 2,235 to 4,592 s each on 16 vCPUs (AMD EPYC, Intel Xeon).", "HSE06 single point without a core hole, in VASP, from a semilocal warm-up, 2 runs (216 atoms): 9,178 to 11,587 s each on 16 vCPUs (AMD EPYC, Intel Xeon).", "HSE06 single point with a core hole, in VASP, from a semilocal warm-up, 4 runs (216 atoms): 9,287 to 17,864 s each on 16 vCPUs (AMD EPYC, Intel Xeon).", "PBEsol single points without a core hole and with each, in VASP, from a semilocal warm-up, 3 runs (216 atoms): 1,357 to 2,293 s each on 16 vCPUs (AMD EPYC).", "PBEsol single point without a core hole, in VASP, from a semilocal warm-up (216 atoms): 773 s on 16 vCPUs (Intel Xeon)."]}